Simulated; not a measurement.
{"formula": "YSnSe", "space_group": "I4/mmm", "property": "band gap", "method": {"name": "HSE06, without phonons or spin–orbit coupling, but for the values that name the coupling", "program": "dft", "known_error": "In our tests HSE06 closed several narrow gaps, of up to 0.3 eV, and an optical one of 0.75 eV. A zero can also be false where the real crystal has a lower symmetry."}, "notes": ["The calculation keeps the crystal's symmetry, so it could miss a gap that needs orbitals or charges to order, or atoms to pair."], "structure": {"cell": {"a": 4.049, "c": 18.355}, "sites": [["Y", "4e", 0, 0, 0.1515], ["Sn", "4c", 0, 0.5, 0], ["Se", "4e", 0, 0, 0.3116]], "relaxed_in": "r²SCAN+rVV10", "starting_structure": "a calculated one from the Alexandria database"}, "values": {"band_gap_eV": 0.0, "band_gap_with_spin_orbit_eV": 0.0}, "ground_state": {"method": "r²SCAN+rVV10", "program": "dft", "energy_above_hull_meV_per_atom": 40, "band_gap_eV": 0.0, "band_gap_with_spin_orbit_eV": 0.0, "magnetic_order": "none"}, "notes_on_the_results": {"notes": ["When HSE06 is made self-consistent with spin–orbit coupling, there is still no gap."]}, "run_times": {"this_property": ["HSE06 single point with band energies (6 atoms, 147 k-points, bands at 8 k-points): 21 s on 16 vCPUs (AMD EPYC).", "r²SCAN+SOC single point with band energies (6 atoms, 243 k-points, with a search for the band edges over many further k-points): 9 s on 16 vCPUs (AMD EPYC).", "HSE06+SOC single point with band energies (6 atoms, 147 k-points, bands at 2 k-points): 3.1 min on 16 vCPUs (AMD EPYC).", "r²SCAN single point, 2 runs (6 atoms): 5 s (64 k-points) and 11 s (576 k-points) on 4 vCPUs (AMD EPYC).", "r²SCAN single point with band energies (6 atoms, 400 k-points, bands at 157 k-points): 16 s on 4 vCPUs (AMD EPYC).", "Together these used 60 vCPU-minutes."]}}